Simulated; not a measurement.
{"formula": "C10H10O6", "space_group": "C2/c", "property": "refractive index and optical absorption", "method": {"name": "r²SCAN+rVV10 by independent particles, moved to HSE06's gap, without excitons, local fields, phonons or spin–orbit coupling", "program": "dft", "known_error": "In our tests on three crystals of molecules or rare-gas atoms the refractive index was 6 to 9% too high, partly because their relaxed cells are denser than the measured ones."}, "notes": ["Local fields, which are strong in a molecule or a molecular ion, would lower the index most along its bonds, and can halve the birefringence, though they hardly changed a carbonate's.", "The onsets rest on HSE06's gap, which is too narrow in such crystals, and leave out excitons, which lower a real edge and so take back much of that error, or reverse it. In our two tests, that gap lay 0.3 and 0.4 eV above the measured edge of absorption.", "Coordinates of k are in the reciprocal axes of the conventional cell.", "The remaining notes are on the crystal's structure and ground state.", "In a crystal of molecules, the gap in r²SCAN+rVV10 was typically 35 to 45% narrower than by G₀W₀ in our tests."], "structure": {"cell": {"a": 11.748, "b": 10.357, "c": 7.396, "beta": 90.66}, "sites": [["C", "8f", 0.0236, 0.1464, 0.03], ["C", "8f", 0.0409, 0.3765, 0.0401], ["C", "8f", 0.0632, 0.3917, 0.548], ["C", "8f", 0.1053, 0.4858, 0.089], ["C", "8f", 0.2173, 0.4811, 0.1857], ["H", "8f", -0.017, 0.1429, 0.617], ["H", "8f", 0.0755, 0.0671, 0.0798], ["H", "8f", 0.0608, 0.1446, 0.4099], ["H", "8f", 0.115, 0.3096, 0.5867], ["H", "8f", 0.2122, 0.2956, 0.1898], ["O", "8f", 0.0846, 0.2596, 0.0846], ["O", "8f", 0.2318, 0.0793, 0.2726], ["O", "8f", 0.2378, 0.1332, 0.7716]], "relaxed_in": "r²SCAN+rVV10", "starting_structure": "a measured one from the Crystallography Open Database"}, "values": {"refractive_index_at_long_wavelengths": 1.78, "electronic_permittivity": 3.17, "refractive_index_at_589_nm": 1.85, "refractive_index_at_589_nm_by_polarisation": {"at 29° from c": 1.51, "along b": 1.97, "at 30° from a": 2.03}, "birefringence_at_long_wavelengths": 0.424, "birefringence_at_589_nm": 0.52, "abbe_number": 11, "onset_of_direct_absorption_at_1_per_μm_eV": 3.03, "onset_above_band_gap_eV": 0.01, "onset_of_direct_absorption_at_10_per_μm_eV": 3.26, "direct_absorption_at_589_nm_per_μm": 0, "efficiency_of_an_ideal_solar_cell_0.5_μm_thick_by_direct_absorption_percent": 4.1}, "ground_state": {"method": "r²SCAN+rVV10", "program": "dft", "energy_above_hull_meV_per_atom": 218, "magnetic_order": "none"}, "notes_on_the_results": {"notes": ["Every transition is moved up by 0.76 eV, which makes the least direct gap 3.03 eV, as in HSE06. That is also its band gap, to within 0.02 eV.", "The transition across r²SCAN+rVV10's least direct gap, at the zone-boundary point k = (1, 0, 0), is weak: its Kane energy 2|p|²/m is 0.20 eV, as a mean over polarisations. The first transition at that point whose mean Kane energy is 1 eV or more lies 1.94 eV higher.", "Some polarisation reaches 1 per μm at 3.03 eV, and at 3.38 eV all of them do, a spread of 0.35 eV. The first polarisation lies along b and the last at 40° from c, 90° apart.", "Up to 10 eV, the mean ε₂, smoothed by 0.1 eV, has 6 peaks, of which the lowest in energy and the most prominent are 2.3 at 3.6 eV, 3.9 at 4.8 eV, 2.6 at 5.7 eV and 1.9 at 6.9 eV.", "Sunlight (AM1.5G) offers 1.7 mA/cm² above the band gap of 3.02 eV, of which a film 500 nm thick on a mirror, with no reflection at its front, absorbs 1.6. With only the radiative loss of a perfect absorber with that gap, a film's efficiency would be 4.1%.", "The remaining notes are on the crystal's structure and ground state.", "Its volume ends 6% smaller than in the measured structure from which it began. The calculation leaves out thermal and zero-point expansion."]}, "run_times": {"this_property": ["HSE06 single point with band energies (52 atoms, 3×3×3 k-mesh, bands at 6 k-points): 25 s on 16 vCPUs (Intel Xeon).", "r²SCAN+rVV10 single point with independent-particle optics (52 atoms, 36 k-points, 202 bands, k·p interpolation between the k-points): 30 s on 16 vCPUs (AMD EPYC).", "r²SCAN+rVV10 single point with independent-particle optics (52 atoms, 36 k-points, 1 k-point for the optics, 66 empty bands): 16 s on 16 vCPUs (Intel Xeon).", "Together these used 19 vCPU-minutes."]}}